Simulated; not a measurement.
{"formula": "Cu3Al", "space_group": "Pmmn", "property": "thermal expansion", "method": {"name": "the quasi-harmonic approximation to first order (Grüneisen's relation), by finite displacements in r²SCAN", "program": "The DFT code for the forces and stresses, with our own scripts for the phonons and their sums", "known_error": "In our test of r²SCAN on 24 metals, mostly elements, the mean coefficient near 300 K was typically 10% from the measured one, and nine in ten were within 27%, while along an axis r²SCAN and PBEsol differed by up to 7 × 10⁻⁶/K in seven metals, and by 17 in a layered one."}, "notes": ["The phonons are frozen waves at 4 special wavevectors, in supercells of up to 16 atoms, with the crystal pulled and pushed by up to 0.8%.", "The modes and the stiffness are kept as at 0 K, so above 300 K a real crystal's coefficient usually rises further than these do.", "The full quasi-harmonic approximation, which lets the crystal soften as it swells, is no surer than the first order. Here the full approximation takes each frequency as a straight line in the strain. In our test on seven cubic crystals, a fifth to a third of its rise over the first-order value came from that simplification.", "In our test, a finer set of wavevectors typically moved the Grüneisen parameter of a group of modes by under 0.1, but by up to 0.4, and its mean frequency by up to 6%.", "The listed modes are at the volume of 0 K, and their Grüneisen parameters are for pressure from all sides. A single mode's is less sure than a group's, above all at a low frequency.", "In a metal the axes are much less sure than their mean.", "Left out are defects, melting and other changes of phase, and any anharmonicity beyond the modes' shift with strain.", "In our test the first-order coefficient in plain r²SCAN was 15% too low for Ti, and 11% for Cu.", "A mean coefficient is over the directions, and at one temperature unless a range is named. The bulk moduli are Reuss's bound. Those at 0 and 300 K are the static lattice's at those temperatures' volumes, so they have only the softening that comes from swelling. The modes are grouped by frequency, and their Grüneisen parameters are weighted by heat capacity. Those, the thermal pressures and any compliances are at the volume of 0 K with zero-point motion, and the mean coefficient is the thermal pressure over three times the modulus there.", "Wavevectors q are in the reciprocal axes of the conventional cell."], "caution": "Some of these results are doubtful; see the notes after them.", "values": {"mean_linear_expansion_at_300_K_1e-6_per_K": 14.4, "expansion_by_axis_at_300_K_1e-6_per_K": {"a": 14.1, "b": 17.2, "c": 11.9}, "thermal_pressure_by_axis_at_300_K_MPa_per_K": {"a": 6.4, "b": 6.5, "c": 6.2}, "compliances_at_0_K_per_TPa": {"S11": 4.44, "S22": 8.53, "S33": 9.31, "S12": -0.66, "S13": -1.6, "S23": -5.5}, "mean_linear_expansion_by_temperature_1e-6_per_K": {"100 K": 8.8, "200 K": 13.2, "300 K": 14.4, "400 K": 14.9, "500 K": 15.1, "700 K": 15.4, "1000 K": 15.6, "1300 K": null}, "mean_linear_expansion_from_300_to_1000_K_1e-6_per_K": 15.2, "fully_quasi_harmonic_expansion_at_300_K_1e-6_per_K": 15.6, "electrons_part_of_expansion_1e-6_per_K": 0.1, "mean_gruneisen_parameter_at_300_K": 1.99, "mean_frequency_by_third_of_the_modes_cm-1": {"lowest": 127, "middle": 169, "highest": 274}, "gruneisen_parameter_by_third_of_the_modes": {"lowest": 1.9, "middle": 2.1, "highest": 2.0}, "part_of_mean_expansion_by_third_of_the_modes_1e-6_per_K": {"lowest": 4.7, "middle": 5.1, "highest": 4.6}, "thermal_pressure_at_300_K_MPa_per_K": 6.4, "zero_point_swelling_percent_of_volume": 0.63, "volume_at_300_K_Å3_per_atom": 12.22, "density_at_300_K_g_per_cm3": 7.39, "static_bulk_modulus_GPa": 151, "bulk_modulus_at_0_K_GPa": 148, "bulk_modulus_at_300_K_GPa": 142, "heat_capacity_at_constant_pressure_at_300_K_J_per_K_mol_atoms": 24.0, "specific_heat_at_300_K_J_per_g_K": 0.441, "electrons_part_of_heat_capacity_J_per_K_mol_atoms": 0.2, "calculated_wavevectors": [{"at": "q = (1/2, 0, 0)", "percent_of_zone": 25.0, "modes_as_cm-1_and_gruneisen_parameter": [[88, 1.4], [88, 1.4], [95, 1.6], [95, 1.6], [135, 1.7], [135, 1.7], [144, 1.9], [144, 1.9], [156, 2.0], [156, 2.0], [161, 1.9], [161, 1.9], [181, 2.2], [181, 2.2], [190, 2.31], [190, 2.31], [207, 2.32], [207, 2.32], [288, 1.93], [288, 1.93], [301, 2.01], [301, 2.01], [301, 1.99], [301, 1.99]]}, {"at": "q = (1/2, 1/2, 0)", "percent_of_zone": 25.0, "modes_as_cm-1_and_gruneisen_parameter": [[110, 1.9], [110, 1.9], [121, 2.1], [121, 2.1], [132, 1.9], [132, 1.9], [141, 2.0], [141, 2.0], [151, 1.9], [151, 1.9], [152, 2.1], [152, 2.1], [188, 2.27], [188, 2.27], [196, 2.2], [196, 2.2], [207, 2.32], [207, 2.32], [290, 1.91], [290, 1.91], [293, 1.9], [293, 1.9], [294, 2.02], [294, 2.02]]}, {"at": "q = (1/2, 0, 1/2)", "percent_of_zone": 25.0, "modes_as_cm-1_and_gruneisen_parameter": [[124, 1.7], [124, 1.7], [136, 2.1], [136, 2.1], [136, 1.8], [136, 1.8], [143, 2.1], [143, 2.1], [150, 1.9], [150, 1.9], [166, 2.0], [166, 2.0], [170, 1.94], [170, 1.94], [178, 2.08], [178, 2.08], [211, 2.28], [211, 2.28], [291, 1.89], [291, 1.89], [299, 1.98], [299, 1.98], [309, 2.01], [309, 2.01]]}, {"at": "q = (1/2, 1/2, 1/2)", "percent_of_zone": 25.0, "modes_as_cm-1_and_gruneisen_parameter": [[124, 2.0], [124, 2.0], [129, 2.0], [129, 2.0], [135, 2.0], [135, 2.0], [141, 2.1], [141, 2.1], [150, 2.1], [150, 2.1], [158, 2.1], [158, 2.1], [168, 2.1], [168, 2.1], [184, 2.16], [184, 2.16], [215, 2.29], [215, 2.29], [291, 1.91], [291, 1.91], [294, 1.93], [294, 1.93], [299, 1.94], [299, 1.94]]}]}, "measured": ["Measured on Cu3Al (phase not stated): heat capacity 96.4 J/(mol K) (298 K).", "Measured on Cu3Al (phase not stated): heat capacity 96.4 J/(mol K), or 24.1 J/(K·mol of atoms) (298 K).", "Measured on Cu3Al (phase not stated): heat capacity 97.24 J/(mol K) (290 to 373 K, mean over 17-100 C)."], "structure": {"origin_choice": 2, "cell": {"a": 4.189, "b": 5.119, "c": 4.492}, "sites": [["Cu", "2a", 0.25, 0.25, 0.1661], ["Cu", "4e", 0.25, 0.0009, 0.6627], ["Al", "2b", 0.25, 0.75, 0.1632]], "relaxed_in": "r²SCAN", "starting_structure": "a calculated one from the Materials Project"}, "ground_state": {"method": "r²SCAN", "program": "dft", "energy_above_hull_meV_per_atom": 0, "magnetic_order": "none"}, "notes_on_the_results": {"notes": ["The wavevectors were chosen by the learned potentials PET-OMAD and PET-MAD, which give 16.6 and 16.4 × 10⁻⁶/K for the mean coefficient, on structures that the potentials relaxed and DFT didn't. In our tests such a set typically missed a denser one's mean coefficient by 1%, and one time in ten by 4%, and an axis by three times as much.", "By 1300 K its length along an axis has changed by over 1.7%, beyond which this first-order theory isn't trusted. At face value, and if the crystal stays solid, its mean coefficient is 15.7 × 10⁻⁶/K at 1300 K, which isn't counted as a result.", "No mode at these wavevectors has a negative Grüneisen parameter.", "In DFT the crystal has no imaginary mode at the wavevectors that were calculated for these numbers, near the volume that zero-point motion gives it. The electrons are smeared by 0.25 eV, which can hide an instability that comes from states near the Fermi level. The crystal is stable throughout the zone in the learned potentials PET-OMAD, PET-MAD and PET-OMat, on structures that the potentials relaxed and DFT didn't.", "A separate calculation of its harmonic spectrum, by frozen waves, found no imaginary mode at its own wavevectors."]}, "run_times": {"this_property": ["The learned potential PET-OMAD, relaxation, and quasi-harmonic phonons in supercells (8-atom unit cell): 78 s on 4 vCPUs (Intel Xeon).", "The learned potential PET-MAD, relaxation, and quasi-harmonic phonons in supercells (8-atom unit cell): 2.5 min on 4 vCPUs (Intel Xeon).", "The learned potential PET-OMat, relaxation, and quasi-harmonic phonons in supercells (8-atom unit cell): 84 s on 4 vCPUs (Intel Xeon).", "r²SCAN single point, 24 runs (8 atoms, 896 k-points): 22 to 47 s each on 4 vCPUs (AMD EPYC), summing to 13 min.", "r²SCAN single point, 84 runs (16 atoms): from 14 s (144 k-points) to 36 s (175 k-points) on 16 vCPUs (AMD EPYC), summing to 33 min.", "Together these used 9.9 vCPU-hours."]}}